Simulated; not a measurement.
{"formula": "SrCrO4", "space_group": "P2_1/c", "property": "spin–orbit splittings at the band edges", "method": {"name": "r²SCAN with spin–orbit coupling", "program": "dft", "known_error": "In our tests on 11 semiconductors with no atom heavier than tellurium, r²SCAN's split-off energies were typically 5% under the measured ones (in Carrier and Wei, arXiv:cond-mat/0403409), while its gaps are usually too narrow, and its spin splittings have had only one test against measurement (Sakano et al., arXiv:1205.3005)."}, "notes": ["The bands, and so the gap, were made self-consistent with spin–orbit coupling, with no atom moved.", "The crystal has an inversion, which with time reversal keeps every level twofold, so no band's spins are split.", "Coordinates of k are in the reciprocal axes of the conventional cell.", "The remaining notes are on the crystal's structure and ground state.", "In a chromate or an alkali metal's vanadate, the gap in r²SCAN can be too wide, as four were by 15 to 23% in our tests."], "caution": "The crystal's structure or ground state is in some doubt; see the notes after the results.", "values": {"r²SCAN_gap_without_the_coupling_eV": 3.12, "r²SCAN_gap_with_the_coupling_eV": 3.12, "valence_top_at": "zone-boundary point k = (0.5, 0, 0)", "conduction_bottom_at": "near k = (0.33, 0.17, −0.17)", "valence_spin_splitting_meV": 0, "valence_spin_splitting_coefficient_α_eV_Å": 0, "conduction_spin_splitting_meV": 0, "conduction_spin_splitting_coefficient_α_eV_Å": 0}, "measured": ["Measured: band gap 2.44 eV.", "Measured: band gap 2.45 eV (monazite-type, optical absorption)."], "structure": {"cell": {"a": 7.089, "b": 7.392, "c": 8.595, "beta": 130.28}, "sites": [["Sr", "4e", 0.1708, 0.1578, 0.3978], ["Cr", "4e", 0.3121, 0.6652, 0.6149], ["O", "4e", 0.1201, 0.6617, 0.0003], ["O", "4e", 0.2004, -0.0046, 0.9436], ["O", "4e", 0.4069, 0.2202, 0.7853], ["O", "4e", 0.3301, 0.602, 0.8063]], "relaxed_in": "r²SCAN", "starting_structure": "a calculated one from the Open Quantum Materials Database"}, "ground_state": {"method": "r²SCAN", "program": "dft", "energy_above_hull_meV_per_atom": 0, "magnetic_order": "none"}, "notes_on_the_results": {"notes": ["Without the coupling, neither edge is a threefold level that lies clear of the other bands, so no split-off energy is given.", "The remaining notes are on the crystal's structure and ground state.", "The crystal's relaxation moved far from the starting structure."]}, "run_times": {"this_property": ["r²SCAN+SOC single point with band energies (24 atoms, 36 k-points, with a search for the band edges over many further k-points): 40 s on 16 vCPUs (Intel Xeon)."]}}